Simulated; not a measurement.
{"formula": "Cd3SeS2", "space_group": "Fdd2", "property": "point defect", "of": {"defect": "Se vacancy"}, "method": {"name": "r²SCAN+rVV10 supercell at one k-point, searched from several starting structures in PBEsol, corrected for its size, and set against HSE06's band edges", "program": "VASP 6.6.1, with our DFT code for the band edges and the permittivity, and pydefect 0.10.1 for the correction", "known_error": "Seven anion vacancies' levels were 0.6 eV from measured ones on average; formation energies were 0.5 eV off for Schottky and Frenkel pairs, nearly all in halides, and a like calculation of neutral oxygen vacancies was 0.8 eV off."}, "notes": ["Charges from +2 to 0 were calculated, in a supercell of 72 atoms whose images lie 11.9 Å apart. There, at one mean-value k-point, away from Γ, VASP relaxed seven defect structures with PBEsol, and then, with r²SCAN+rVV10, the best at each charge that the defect held. A relaxation stops, often at its first step in the second functional, once it is predicted to gain under 4 meV more in the first or 8 meV in the second, and that gain is counted. One that runs out of steps may have up to 50 meV left. The size correction (after Kumagai and Oba) uses a static permittivity of 9.3.", "The remaining notes are on the crystal's structure and ground state.", "The gap in r²SCAN+rVV10 is typically 20 to 30% too narrow, by our tests."], "caution": "Some of these results are doubtful; see the notes after them.", "structure": {"cell": {"a": 8.391, "b": 25.18, "c": 11.857}, "sites": [["Cd", "16b", 0.0003, 0.2462, 0], ["Cd", "16b", 0.007, 0.0815, 0.5045], ["Cd", "16b", 0.0073, 0.4174, 0.5066], ["Se", "16b", 0.0007, 0.3317, 0.1283], ["S", "8a", 0, 0, 0.1292], ["S", "8a", 0, 0, 0.6293], ["S", "16b", 0.0004, 0.1656, 0.1284]], "relaxed_in": "r²SCAN+rVV10", "starting_structure": "a calculated one from the Alexandria database"}, "values": {"host_band_gap_eV": 1.89, "stable_charges": [2, 0], "further_charges_may_be_stable": true, "transition_levels": [{"charges": "+2/0", "above_valence_band_eV": 1.01, "below_conduction_band_eV": 0.88}], "formation_energy_with_fermi_level_at_valence_band_top_eV": {"+2": -0.71, "+1": 0.83, "0": 1.31}, "formation_energy_with_fermi_level_in_mid_gap_eV": 1.18, "growth_for_these_energies": {"favours_the_defect": "most", "chemical_potentials_from_elements_at_0_K_eV": {"Se": -1.45}, "in_equilibrium_with": ["elemental Cd", "solid CdSe from the Materials Project"]}, "opposite_growth": {"chemical_potentials_from_elements_at_0_K_eV": {"Se": 0.0}, "in_equilibrium_with": ["elemental Se"], "adds_to_formation_energy_eV": 1.45}}, "ground_state": {"method": "r²SCAN+rVV10", "program": "our DFT code", "energy_above_hull_meV_per_atom": 5, "magnetic_order": "none"}, "notes_on_the_results": {"notes": ["Aligned by the mean electrostatic potential, HSE06's valence-band top lies 0.33 eV below r²SCAN+rVV10's, and its conduction-band bottom 0.26 eV above r²SCAN+rVV10's, whose gap is 1.31 eV with the supercell's settings. Unless it is said below, a deep level stays put while those edges move, so its depth changes by that edge's shift.", "The level (+2/0) takes more than one electron at once (negative U), and there the charge +1 lies 0.53 eV higher.", "At a charge of +2, its 4 nearest Cd (at first 2.63 Å away) move about 0.6 Å outwards. At a charge of 0, its 4 nearest Cd (at first 2.63 Å away) move by up to 0.4 Å outwards and 0.7 Å inwards.", "These energies put the crystal 5 meV per atom above its competing phases of other formulas, which is within the functional's error, so it is taken as level with them, which narrows the chemical potentials' range or fixes them.", "No run was made at a negative charge, since the search stops where PBEsol shows no level of the defect's own for more electrons, so such a state isn't ruled out.", "With the Fermi level less than 0.36 eV above the valence-band top its energy is below zero, so it would form until it had pushed the Fermi level back."]}, "run_times": {"this_property": ["Our DFT code, r²SCAN single point (24 atoms, 25 k-points): 76 s on 4 vCPUs (AMD EPYC).", "Our DFT code, r²SCAN single point (24 atoms, 75 k-points): 25 s on 16 vCPUs (AMD EPYC).", "Our DFT code, r²SCAN single point with band energies (24 atoms, 25 k-points, bands at 33 k-points): 31 s on 16 vCPUs (AMD EPYC).", "Our DFT code, r²SCAN single point with band energies (24 atoms, 25 k-points, bands at 4 k-points): 43 s on 4 vCPUs (AMD EPYC).", "Our DFT code, HSE06 single point (24 atoms, 32 k-points): 5.1 min on 32 vCPUs (AMD EPYC).", "Our DFT code, r²SCAN single point with band energies (24 atoms, 32 k-points, bands at 4 k-points): 32 s on 4 vCPUs (AMD EPYC).", "Our DFT code, r²SCAN DFPT Γ-point phonons, permittivity and Born charges with their ground state (24 atoms, 48 k-points, 160-point k-mesh for the density and further k-points of its own for the field's response): 8.0 min on 16 vCPUs (AMD EPYC).", "pydefect, finite-size charge corrections, 6 runs: 2 to 3 s each on 4 vCPUs (AMD EPYC), summing to 17 s.", "Its runs, timed or not, include those on the perfect crystal, and any on an element, but not those behind its hull of competing phases."]}}